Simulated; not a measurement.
{"formula": "Ni7(PO4)6", "space_group": "C2/m", "property": "electric field gradients and quadrupole couplings", "method": {"name": "r²SCAN+U (U = 2.4 eV on Ni)", "program": "our DFT code", "known_error": "In our tests on 74 crystals, none a known magnet or with a U, 83 quadrupole couplings lay typically 10% from the measured ones, but small ones can be far off, and in four salts with nearly degenerate d orbitals Fe's Mössbauer splittings were mostly 1.6 to 3 times too large."}, "notes": ["The gradients are for atoms at rest. Vzz is the tensor's principal value of largest size. A coupling is the size of eQVzz/h, for the isotope's tabulated quadrupole moment Q (Stone, IAEA, INDC(NDS)-0833, 2021). A site's number counts its element's sites in the structure's order.", "The gradients are those of the magnetic state, whose order, uneven filling of the orbitals or slight distortion can give a site a gradient or an asymmetry that the structure's symmetry forbids. Where it makes a site's atoms differ, the largest is given. An NQR line leaves out the hyperfine field of that order, which would split it.", "The remaining notes are on the crystal's structure and ground state.", "In our tests on oxides of divalent Mn or Ni, the gap in r²SCAN with a U was mostly too narrow, by up to 1.8 eV.", "r²SCAN+U can choose the wrong magnetic order, or give one to a crystal that really has none."], "caution": "Some of these results are doubtful; see the notes after them.", "structure": {"cell": {"a": 10.421, "b": 13.744, "c": 6.516, "beta": 103.44}, "sites": [["Ni", "2a", 0, 0, 0], ["Ni", "4g", 0, 0.3817, 0], ["Ni", "8j", 0.1664, 0.1926, 0.8162], ["P", "4i", 0.2991, 0, 0.0156], ["P", "8j", 0.091, 0.1956, 0.2831], ["O", "4i", 0.1872, 0, 0.124], ["O", "4i", 0.4393, 0, 0.1608], ["O", "8j", 0.0113, 0.1111, 0.7977], ["O", "8j", 0.0136, 0.2813, 0.7705], ["O", "8j", 0.1563, 0.182, 0.5085], ["O", "8j", 0.1908, 0.2088, 0.1433], ["O", "8j", 0.1981, 0.4065, 0.121]], "relaxed_in": "r²SCAN+U (U = 2.4 eV on Ni)", "starting_structure": "a calculated one from the Materials Project"}, "values": {"sites": {"Ni1": {"Vzz_1e21_V_per_m2": -3.09, "asymmetry": 0.21, "isotope": "61Ni", "quadrupole_coupling_size_MHz": 12.1, "highest_NQR_line_MHz": 6.1}, "Ni2": {"Vzz_1e21_V_per_m2": -0.24, "asymmetry": 0.37, "isotope": "61Ni", "quadrupole_coupling_size_MHz": 0.928, "highest_NQR_line_MHz": 0.475}, "Ni3": {"Vzz_1e21_V_per_m2": -5.03, "asymmetry": 0.12, "isotope": "61Ni", "quadrupole_coupling_size_MHz": 19.7, "highest_NQR_line_MHz": 9.87}, "P1": {"Vzz_1e21_V_per_m2": -3.44, "asymmetry": 0.28}, "P2": {"Vzz_1e21_V_per_m2": -4.13, "asymmetry": 0.62}, "O1": {"Vzz_1e21_V_per_m2": 8.68, "asymmetry": 0.83, "Vzz_axis": "at 19° to its shortest bond (to P)", "isotope": "17O", "quadrupole_coupling_size_MHz": 5.37, "highest_NQR_line_MHz": 1.46}, "O2": {"Vzz_1e21_V_per_m2": 5.41, "asymmetry": 0.32, "Vzz_axis": "at 14° to its shortest bond (to P)", "isotope": "17O", "quadrupole_coupling_size_MHz": 3.35, "highest_NQR_line_MHz": 0.986}, "O3": {"Vzz_1e21_V_per_m2": -12.0, "asymmetry": 0.1, "Vzz_axis": "at 87° to its shortest bond (to P)", "isotope": "17O", "quadrupole_coupling_size_MHz": 7.41, "highest_NQR_line_MHz": 2.22}, "O4": {"Vzz_1e21_V_per_m2": -10.7, "asymmetry": 0.12, "Vzz_axis": "at 79° to its shortest bond (to P)", "isotope": "17O", "quadrupole_coupling_size_MHz": 6.61, "highest_NQR_line_MHz": 1.98}, "O5": {"Vzz_1e21_V_per_m2": 9.69, "asymmetry": 0.27, "Vzz_axis": "towards a neighbouring P", "isotope": "17O", "quadrupole_coupling_size_MHz": 6.0, "highest_NQR_line_MHz": 1.77}, "O6": {"Vzz_1e21_V_per_m2": 9.42, "asymmetry": 0.94, "Vzz_axis": "towards a neighbouring P", "isotope": "17O", "quadrupole_coupling_size_MHz": 5.83, "highest_NQR_line_MHz": 1.56}, "O7": {"Vzz_1e21_V_per_m2": -10.3, "asymmetry": 0.54, "Vzz_axis": "at 81° to its shortest bond (to P)", "isotope": "17O", "quadrupole_coupling_size_MHz": 6.38, "highest_NQR_line_MHz": 1.82}}}, "ground_state": {"method": "r²SCAN+U", "program": "our DFT code", "energy_above_hull_meV_per_atom": 94, "magnetic_order": "antiferromagnetic", "kind_of_order_is_decided_in_this_method": false}, "notes_on_the_results": {"notes": ["By Löwdin's projections, O3's p orbital along the axis of Vzz holds 1.85 electrons, and the two across it 1.59 each on average; O4's p orbital along the axis of Vzz holds 1.84 electrons, and the two across it 1.60 each on average; O7's p orbital along the axis of Vzz holds 1.85 electrons, and the two across it 1.62 each on average. These counts move charge from anions to cations, so they compare only between sites with like neighbours, and to about 0.03 electron. In our tests such counts followed large changes of a gradient, but not always those of about 10%.", "The gradient at Ni1, Ni2 and Ni3 is less sure than the known error says. In our repeats of gradients over 0.3 × 10²¹ V/m² that passed our other checks, our DFT code's and VASP's sizes differed by over a quarter at 17 of 48 sites of Ni and 12 of 44 of Ir, against 4% of all others.", "Where the asymmetry is near 1, Vzz's sign and axis say little.", "The remaining notes are on the crystal's structure and ground state.", "The magnetic order is undecided, since the lowest states are too close to rank with confidence.", "The electrons with a U may settle in several states, and this is the lowest that a search found in this cell."]}, "run_times": {"this_property": ["Our DFT code, r²SCAN+U single point with electric field gradients, 2 runs (74 atoms, spin-polarised): 3.1 min (63 k-points) and 15 min (120 k-points) on 16 vCPUs (Intel Xeon).", "Our DFT code, r²SCAN+U single point (74 atoms, 108 k-points, spin-polarised): 3.6 min on 32 vCPUs (Intel Xeon).", "Together these used 6.6 vCPU-hours."]}}